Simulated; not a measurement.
{"material": "I4/mmm MoSi₂(001) on P6₃/mmc Er(0001)", "family": "joints between two conductors", "design": {"substrate": "Er", "film": "MoSi2", "fit": 1}, "method": "One abrupt interface between two stoichiometric slabs in vacuum, at 0 K, with the film strained to the substrate. Indices are on the axes of each space group's standard setting. Each crystal was relaxed beforehand in r²SCAN+rVV10 in VASP. The learned potential PET-MAD ranked its faces and endings, and with D3 chose the arrangement, and but for magnetic metals and some other magnets set the film's thinning and inner displacements and each slab's far face, which DFT holds as they are. r²SCAN+rVV10 in our DFT code (PAW, 480 eV, dipole correction) relaxed up to 6 Å on each side of the interface, and the same atoms of each slab alone, for up to three pairs of endings. The values are those of the pair with the highest work of separation less the cost of its two cuts, which is the potential's less what the bare slabs gain in DFT.", "check_against_measurements": {"summary": "The works were compared with published values for 30 pairs. The 6 pairs of solid elements, whose values rest on estimated surface energies, were 0.27 J/m² off (root mean square), but the 24 of a metal on a carbide, nitride or boride, mostly measured as liquid drops and then raised by 28% (the median by which the solid metals' calculated surface energies exceed their liquids' measured surface tensions), were 1.3 J/m² too high on average, and their differences hardly beat predicting none (1.15 against 1.26 J/m²). The work functions of 41 faces, nearly all of elements, were 0.31 eV off, and 0.11 eV too low on average. Works between other compounds, and the distance, are unchecked. About a fifth of the library was added after this comparison: most of its magnets, ordered alloys and semimetals, every crystal of over 24 atoms, and those with Pr, Nd or a noble gas.", "properties": {"work of separation": {"bar": "missed, with an error in a change of 1.18 J/m², against a bar of 0.45 and 1.44 for predicting no change", "least_change_taken_as_resolved": "1.45 J/m²"}, "contact potential": {"bar": "missed, with an error in a change of 0.41 eV, against a bar of 0.30 and 0.82 for predicting no change", "least_change_taken_as_resolved": "0.45 eV"}}}, "known_limit": "Where our DFT code holds a lanthanide's 4f shell in the core, it uses pslibrary's PAW files with an added f projector. That projector was set by agreement with VASP, so a repeat in VASP isn't wholly independent.", "warnings": ["The 4f electrons of Er are held in the core, as for a trivalent atom, by pslibrary's PAW files with an added f projector that was set by agreement with VASP.", "Nothing tests how far the two crystals would react in time, or whether this interface could be grown. Other faces, endings or oxygen contents can give very different values."], "substrate": {"formula": "Er", "space_group": "P6_3/mmc", "lattice_lengths_A": [3.568, 3.568, 5.516], "face": "(0001)", "cells_in_the_ending": 1, "outer_planes_before_relaxing": "Er, Er at 2.8 Å", "bare_work_function_eV": 3.39}, "film": {"formula": "MoSi2", "space_group": "I4/mmm", "lattice_lengths_A": [3.198, 3.198, 7.817], "face": "(001)", "cells_in_the_ending": 1, "outer_planes_before_relaxing": "Si, Mo at 1.3 Å, Si at 2.6 Å", "on_the_relaxed_bare_face": "each element's outermost atom lies at a depth of 0.0 Å for Si and 1.3 Å for Mo", "note": "The lattice lengths are the unstrained crystal's, and the bare levels the strained film's.", "bare_work_function_eV": 4.64}, "fit": "8 cells of MoSi₂(001) on 7 of Er(0001), with [010] along [1-100], in 77.2 Å² and 107 atoms; the film is strained by −2.4% and −3.4% in the plane and +1.6% along its normal", "values": {"work_of_separation_J_per_m2": 4.25, "shortest_distance_across_A": 2.77, "contact_potential_eV": 1.26}, "standard_errors": {}, "definitions": {"work_of_separation_J_per_m2": "The energy to part the interface into two relaxed slabs, with the film still strained.", "shortest_distance_across_A": "The shortest distance between an atom of the substrate and one of the film.", "contact_potential_eV": "The film's work function less the substrate's, on the bare faces that join."}, "search": ["the learned potential PET-MAD, with D3's dispersion, relaxed 32 placings, and has a work of separation of 3.85 J/m² for this one", "Er ends, before relaxing and in one cell of its face, in Er, Er at 2.8 Å", "MoSi₂ ends, before relaxing and in one cell of its face, in Si, Mo at 1.3 Å, Si at 2.6 Å", "the potential has no spin, and was given Y in place of Er"], "other_endings": [], "bonding": "shortest distance across 2.77 Å (Si–Er, the film's atom first); contacts within 1.17 times their covalent radii and 0.7 Å of both atoms' shortest: Si–Er 31.1 per nm² at 2.77–3.33 Å, Mo–Er 3.9 per nm² at 3.41–3.42 Å", "structure": {"cell_A": [[0.0, 6.181, 0.0], [-12.49, -3.09, 0.0], [0.0, 0.0, 38.4]], "symbols": "Er Er Er Er Er Er Er Er Er Er Er Er Er Er Er Er Er Er Er Er Er Er Er Er Er Er Er Er Er Er Er Er Er Er Er Si Mo Si Si Mo Si Si Mo Si Si Mo Si Si Mo Si Si Mo Si Si Mo Si Si Mo Si Si Mo Si Si Mo Si Si Mo Si Si Mo Si Si Mo Si Si Mo Si Si Mo Si Si Mo Si Si Mo Si Si Mo Si Si Mo Si Si Mo Si Si Mo Si Si Mo Si Si Mo Si Si Mo Si", "substrate_atoms": 35, "positions_from_the_learned_potential_A": [[-8.92, 1.02, 7.16], [-10.7, 2.06, 9.93], [-8.92, 1.03, 12.82], [-10.7, 2.07, 15.7], [-8.9, 1.04, 18.54], [-5.35, 1.02, 7.16], [-7.14, 2.06, 9.93], [-5.35, 1.03, 12.82], [-7.09, 2.07, 15.72], [-5.2, 1.04, 18.69], [-7.14, 4.11, 7.16], [-8.92, -1.03, 9.93], [-7.14, 4.12, 12.82], [-8.93, -1.03, 15.69], [-7.28, 4.12, 18.72], [-1.78, 1.02, 7.16], [-3.57, 2.06, 9.93], [-1.78, 1.03, 12.82], [-3.53, 2.07, 15.72], [-1.64, 1.04, 18.72], [-3.57, 4.11, 7.16], [-5.35, -1.03, 9.93], [-3.57, 4.12, 12.82], [-5.38, -1.02, 15.72], [-3.71, 4.13, 18.69], [-10.7, -2.07, 7.16], [-12.49, -1.03, 9.93], [-10.71, -2.06, 12.82], [-12.48, -1.04, 15.69], [-10.71, -2.06, 18.7], [-12.49, 1.02, 7.16], [-1.78, 5.15, 9.93], [0.0, 4.12, 12.82], [-1.82, 5.16, 15.72], [-0.02, 4.13, 18.54], [-6.03, -0.52, 31.24], [-4.47, 4.12, 29.93], [-6.03, -0.51, 28.68], [-7.59, 1.03, 27.36], [-6.03, -0.51, 26.06], [-4.47, 4.12, 24.77], [-6.03, -0.5, 23.46], [-4.43, 4.13, 22.23], [-5.96, -0.62, 20.87], [-6.03, 2.57, 31.24], [-4.47, 1.03, 29.93], [-6.03, 2.58, 28.68], [-7.59, 4.12, 27.36], [-6.03, 2.58, 26.06], [-4.47, 1.03, 24.77], [-6.03, 2.57, 23.46], [-4.5, 1.04, 22.23], [-5.96, 2.69, 20.87], [-9.15, -0.52, 31.24], [-7.6, 4.12, 29.93], [-9.16, -0.51, 28.68], [-10.71, 1.03, 27.36], [-9.15, -0.51, 26.06], [-7.6, 4.12, 24.75], [-9.15, -0.48, 23.4], [-7.55, 4.13, 22.22], [-9.11, -0.68, 20.82], [-9.15, 2.57, 31.24], [-7.6, 1.03, 29.93], [-9.16, 2.58, 28.68], [-10.71, -2.06, 27.36], [-9.15, 2.58, 26.06], [-7.6, 1.03, 24.75], [-9.15, 2.55, 23.4], [-7.58, 1.04, 22.1], [-9.11, 2.74, 20.81], [-12.28, -0.52, 31.24], [-10.72, -2.06, 29.93], [-12.28, -0.51, 28.68], [-1.35, 4.12, 27.36], [-12.27, -0.51, 26.06], [-10.71, -2.06, 24.74], [-12.27, -0.48, 23.4], [-10.71, -2.06, 22.2], [-12.31, -0.67, 20.81], [-12.28, 2.57, 31.24], [-10.72, 1.03, 29.93], [-12.28, 2.58, 28.68], [-1.35, 1.03, 27.36], [-12.27, 2.58, 26.06], [-10.71, 1.03, 24.74], [-12.27, 2.55, 23.4], [-10.71, 1.03, 22.05], [-12.31, 2.74, 20.81], [-2.91, 2.57, 31.24], [-1.35, 1.03, 29.93], [-2.91, 2.58, 28.68], [-4.47, 4.12, 27.36], [-2.91, 2.58, 26.06], [-1.34, 1.03, 24.75], [-2.9, 2.59, 23.46], [-1.38, 1.04, 22.21], [-2.98, 2.47, 20.87], [-2.91, -0.52, 31.24], [-1.35, 4.12, 29.93], [-2.91, -0.51, 28.68], [-4.47, 1.03, 27.36], [-2.91, -0.51, 26.06], [-1.34, 4.12, 24.75], [-2.9, -0.52, 23.46], [-1.35, 4.13, 22.09], [-2.97, -0.4, 20.87]], "relaxed_positions_A": [[-8.92, 1.02, 7.16], [-10.7, 2.06, 9.93], [-8.92, 1.03, 12.82], [-10.7, 2.05, 15.54], [-8.89, 1.06, 18.29], [-5.35, 1.02, 7.16], [-7.14, 2.06, 9.93], [-5.35, 1.03, 12.82], [-7.08, 2.07, 15.58], [-5.15, 1.05, 18.49], [-7.14, 4.11, 7.16], [-8.92, -1.03, 9.93], [-7.14, 4.12, 12.82], [-8.93, -1.06, 15.54], [-7.29, 4.14, 18.53], [-1.78, 1.02, 7.16], [-3.57, 2.06, 9.93], [-1.78, 1.03, 12.82], [-3.52, 2.08, 15.58], [-1.62, 1.05, 18.53], [-3.57, 4.11, 7.16], [-5.35, -1.03, 9.93], [-3.57, 4.12, 12.82], [-5.4, -1.01, 15.58], [-3.77, 4.14, 18.48], [-10.7, -2.07, 7.16], [-12.49, -1.03, 9.93], [-10.71, -2.06, 12.82], [-12.47, -1.06, 15.53], [-10.71, -2.06, 18.5], [-12.49, 1.02, 7.16], [-1.78, 5.15, 9.93], [0.0, 4.12, 12.82], [-1.84, 5.16, 15.58], [-0.02, 4.16, 18.28], [-6.03, -0.5, 31.0], [-4.47, 4.14, 29.69], [-6.03, -0.5, 28.44], [-7.59, 1.05, 27.12], [-6.03, -0.5, 25.82], [-4.47, 4.14, 24.5], [-6.04, -0.49, 23.18], [-4.42, 4.14, 21.94], [-5.94, -0.62, 20.55], [-6.03, 2.59, 31.0], [-4.47, 1.05, 29.69], [-6.03, 2.59, 28.44], [-7.59, 4.14, 27.12], [-6.03, 2.6, 25.82], [-4.46, 1.05, 24.5], [-6.04, 2.59, 23.18], [-4.51, 1.05, 21.95], [-5.95, 2.71, 20.56], [-9.15, -0.5, 31.0], [-7.59, 4.14, 29.69], [-9.15, -0.5, 28.44], [-10.71, 1.05, 27.12], [-9.15, -0.5, 25.82], [-7.6, 4.14, 24.49], [-9.15, -0.46, 23.12], [-7.55, 4.14, 21.93], [-9.12, -0.67, 20.49], [-9.15, 2.59, 31.0], [-7.59, 1.05, 29.69], [-9.15, 2.59, 28.44], [-10.71, -2.04, 27.12], [-9.15, 2.6, 25.82], [-7.59, 1.05, 24.48], [-9.14, 2.56, 23.12], [-7.58, 1.05, 21.75], [-9.11, 2.77, 20.5], [-12.27, -0.5, 31.0], [-10.72, -2.04, 29.69], [-12.28, -0.5, 28.44], [-1.34, 4.14, 27.12], [-12.27, -0.5, 25.82], [-10.71, -2.04, 24.48], [-12.28, -0.46, 23.12], [-10.71, -2.04, 21.92], [-12.3, -0.67, 20.49], [-12.27, 2.59, 31.0], [-10.72, 1.05, 29.69], [-12.28, 2.59, 28.44], [-1.34, 1.05, 27.12], [-12.27, 2.6, 25.82], [-10.71, 1.05, 24.47], [-12.28, 2.56, 23.12], [-10.71, 1.05, 21.73], [-12.31, 2.77, 20.5], [-2.91, 2.59, 31.0], [-1.35, 1.05, 29.69], [-2.91, 2.59, 28.44], [-4.47, 4.14, 27.12], [-2.9, 2.6, 25.82], [-1.33, 1.05, 24.49], [-2.89, 2.6, 23.18], [-1.38, 1.05, 21.93], [-2.99, 2.47, 20.55], [-2.91, -0.5, 31.0], [-1.35, 4.14, 29.69], [-2.91, -0.5, 28.44], [-4.47, 1.05, 27.12], [-2.9, -0.5, 25.82], [-1.34, 4.14, 24.48], [-2.89, -0.5, 23.18], [-1.36, 4.14, 21.75], [-2.99, -0.37, 20.55]], "largest_force_eV_per_A": 0.011}, "run_times": ["structure search with the learned potential PET-MAD and D3 (107 atoms): 103 s on 16 vCPUs (AMD EPYC).", "r²SCAN+rVV10 relaxation of a slab in our DFT code, 3 runs (35 to 107 atoms): 97 to 986 s each on 16 vCPUs (AMD EPYC).", "r²SCAN+rVV10 single point of a slab in our DFT code, 3 runs (35 to 107 atoms): 141 to 225 s each on 16 vCPUs (AMD EPYC, Intel Xeon)."]}